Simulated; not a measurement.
{"formula": "AgCu2SiF8", "space_group": "P-1", "property": "effective masses", "method": {"name": "r²SCAN without spin–orbit coupling or phonons, as the bare bands' conductivity masses, averaged over each edge's carriers at 300 K", "program": "The DFT code and BoltzTraP2 26.3.1"}, "notes": ["A carrier's mass is the harmonic mean over directions.", "The distance to the next band is the least at one k-point, among the states within 0.1 eV of the edge.", "A density-of-states mass is that of one band with both spins which would hold as many carriers.", "The moments are held in their order, which a real crystal may have lost at 300 K. Another order, even of nearly the same energy, can halve or double a heavy mass.", "Values are capped at 50 mₑ. A heavier mass is only rough, and the interpolation's noise can make it far too light.", "Coordinates of k are in the reciprocal axes of the conventional cell.", "The remaining notes are on the crystal's structure and ground state.", "r²SCAN can choose the wrong magnetic order, or give one to a crystal that really has none."], "caution": "Some of these results are doubtful; see the notes after them.", "values": {"electron_mass_mₑ": 24, "electron_masses_by_direction_mₑ": {"at 15° from [10−1]": 14, "at 11° from b": 30, "at 28° from a": "over 50"}, "electron_density_of_states_mass_mₑ": 12, "effective_density_of_conduction_states_at_300_K_per_cm3": 1e+21, "conduction_bottom_at": "near k = (0.27, 0.29, −0.26)", "distance_to_the_next_conduction_band_of_its_spin_eV": 0.96, "distance_to_the_conduction_bottom_of_the_other_spin_eV": 0.98, "hole_mass_mₑ": "over 50", "hole_masses_by_direction_mₑ": {"at 16° from [110]": 44, "at 27° from [1−1−1]": "over 50", "at 11° from [1−11]": "over 50"}, "hole_density_of_states_mass_mₑ": 21, "effective_density_of_valence_states_at_300_K_per_cm3": 2.3e+21, "valence_top_at": "zone-boundary point k = (0.5, 0, 0)", "distance_to_the_next_valence_band_of_its_spin_eV": 0.95, "distance_to_the_valence_top_of_the_other_spin_eV": 1.24}, "structure": {"cell": {"a": 4.478, "b": 4.899, "c": 7.087, "alpha": 76.35, "beta": 81.3, "gamma": 78.99}, "sites": [["Ag", "1a", 0, 0, 0], ["Cu", "2i", 0.3841, 0.4982, 0.2165], ["Si", "1b", 0, 0, 0.5], ["F", "2i", 0.185, 0.8284, 0.6957], ["F", "2i", 0.272, 0.8336, 0.3512], ["F", "2i", 0.2031, 0.2689, 0.4623], ["F", "2i", 0.3623, 0.2987, 1.0042]], "relaxed_in": "r²SCAN", "starting_structure": "a calculated one from the Alexandria database"}, "ground_state": {"method": "r²SCAN", "program": "dft", "energy_above_hull_meV_per_atom": 78, "magnetic_order": "ferromagnetic", "kind_of_order_is_decided_in_this_method": false}, "notes_on_the_results": {"notes": ["Electrons, whose edge lies at a point near k = (0.27, 0.29, −0.26): 14.1 mₑ at 15° from [10−1], 29.5 at 11° from b and 52 at 28° from a, with a harmonic mean of 24.2. Their density-of-states mass, that of one band with both spins which would hold as many carriers as all their valleys do, is 11.9 mₑ. At the edge's own wavevector, the next band of its spin lies 2.70 eV higher. Among the states within 0.1 eV of the edge, that vertical distance falls to about 0.96 eV. The other spin's edge lies about 0.98 eV higher.", "Holes, whose edge lies at the zone-boundary point k = (0.5, 0, 0): 43.8 mₑ at 16° from [110], 83 at 27° from [1−1−1] and 99 at 11° from [1−11], with a harmonic mean of 67. Their density-of-states mass, that of one band with both spins which would hold as many carriers as all their valleys do, is 20.5 mₑ. At the edge's own wavevector, the next band of its spin lies 1.10 eV lower. Among the states within 0.1 eV of the edge, that vertical distance falls to about 0.95 eV. The other spin's edge lies about 1.24 eV lower.", "The gap of these bands, 0.14 eV, is well under HSE06's, 0.65, but HSE06 can overstate the gaps of such compounds, so either may be the nearer.", "The remaining notes are on the crystal's structure and ground state.", "The magnetic order is undecided, since the lowest states are too close to rank with confidence.", "Without a U, the gap in r²SCAN of a compound with moments on an open d shell can be several times too narrow."], "on_the_method": {"known_error": "We have no test on magnets or on bands as narrow as its electrons' and holes', whose masses depend strongly on the functional, and whose real carriers often hop as small polarons."}}, "run_times": {"this_property": ["r²SCAN single point with band energies, 5 runs (12 atoms, 288 k-points, spin-polarised): from 17 s (bands at 2 k-points) to 33 s (bands at 320 k-points) on 16 vCPUs (AMD EPYC), summing to 1.9 min.", "BoltzTraP2, band interpolation and Boltzmann transport (12 atoms, 2 bands, 232 irreducible k-points): 5 s on 4 vCPUs (AMD EPYC).", "Together these used 31 vCPU-minutes."]}}